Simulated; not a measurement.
{"formula": "CrP3O9", "space_group": "Cc", "property": "surface energy and band edges", "of": {"face": "(2 0 -1)", "terminations": ["O (out of 3 O), with PO3 (out of P3O3) at 0.29 Å, O (out of 6 O) at 0.72 Å and O at 1.46 Å beneath it as cut", "5 O (out of 6 O), with 2 P (out of P3O3) at 0.25 Å, 2 O (out of 3 O) at 0.58 Å and O at 1.22 Å beneath it as cut"]}, "method": {"name": "r²SCAN+U (U = 1 eV on Cr) on a slab", "program": "dft"}, "notes": ["The cut isn't flat, but goes round some atoms.", "The cut breaks 6.3 Cr–O (1.97 to 1.99 Å) and 2.1 P–O (1.57 to 1.60 Å) bonds per nm², for the two new faces together.", "The slab's two sides differ, so its energy and stress are their means, and any pair of numbers is in the order of the terminations.", "With a U, the d or f electrons at a face may have several states, and no other was sought.", "The slab is bare and stoichiometric. A learned potential (PET-OMat) chose its cut and starting positions, from which r²SCAN+U relaxed it, with its middle held.", "The remaining notes are on the crystal's structure and ground state.", "In our tests on oxides, the gap in r²SCAN with a U missed measured ones by 0.5 eV on average, and was about as often too wide as too narrow.", "r²SCAN+U can choose the wrong magnetic order, or give one to a crystal that really has none."], "caution": "The crystal's structure or ground state is in some doubt; see the notes after the results.", "values": {"mean_surface_energy_J_per_m2": null, "ionisation_energy_eV": null, "electron_affinity_eV": null}, "structure": {"cell": {"a": 13.08, "b": 19.025, "c": 9.369, "beta": 126.97}, "sites": [["Cr", "4a", 0, 0.0794, 0], ["Cr", "4a", 0.0024, 0.4113, 0.0038], ["Cr", "4a", 0.4802, 0.2557, 0.9676], ["P", "4a", 0.1258, 0.1956, 0.3032], ["P", "4a", 0.128, 0.1362, 0.8104], ["P", "4a", 0.1434, 0.4735, 0.8365], ["P", "4a", 0.2245, 0.3537, 0.7101], ["P", "4a", 0.2514, 0.3149, 0.2553], ["P", "4a", 0.266, 0.9814, 0.2751], ["P", "4a", 0.3494, 0.1377, 0.6566], ["P", "4a", 0.3534, 0.1979, 0.1559], ["P", "4a", 0.3663, 0.4684, 0.6804], ["O", "4a", 0.0125, 0.2113, 0.299], ["O", "4a", 0.0252, 0.1098, 0.8206], ["O", "4a", 0.0451, 0.4658, 0.8678], ["O", "4a", 0.088, 0.1694, 0.6402], ["O", "4a", 0.0974, 0.1635, 0.1375], ["O", "4a", 0.1281, 0.3068, 0.5621], ["O", "4a", 0.1268, 0.4677, 0.2195], ["O", "4a", 0.1338, 0.3385, 0.0795], ["O", "4a", 0.1512, 0.4013, 0.7602], ["O", "4a", 0.1546, 0.0188, 0.1193], ["O", "4a", 0.2151, 0.2625, 0.3522], ["O", "4a", 0.2166, 0.1445, 0.4654], ["O", "4a", 0.2171, 0.1898, 0.9687], ["O", "4a", 0.2257, 0.0747, 0.8582], ["O", "4a", 0.2678, 0.4057, 0.6216], ["O", "4a", 0.2816, 0.4767, 0.0234], ["O", "4a", 0.3332, 0.0616, 0.7076], ["O", "4a", 0.3356, 0.2704, 0.2199], ["O", "4a", 0.3375, 0.3224, 0.8779], ["O", "4a", 0.3386, 0.3685, 0.3894], ["O", "4a", 0.3572, 0.1892, 0.7827], ["O", "4a", 0.3676, 0.0222, 0.435], ["O", "4a", 0.3749, 0.1412, 0.2804], ["O", "4a", 0.3999, 0.4976, 0.8514], ["O", "4a", 0.455, 0.2096, 0.1322], ["O", "4a", 0.4567, 0.1388, 0.6421], ["O", "4a", 0.4769, 0.4473, 0.6819]], "relaxed_in": "r²SCAN+U (U = 1 eV on Cr)", "starting_structure": "a measured one from the Crystallography Open Database", "slab": {"atoms": 156, "thickness_A": 13.0, "surface_cell": {"a": 12.14, "b": 12.14, "gamma": 103.2}}}, "ground_state": {"method": "r²SCAN+U", "program": "dft", "energy_above_hull_meV_per_atom": 0, "magnetic_order": "ferromagnetic", "kind_of_order_is_decided_in_this_method": false}, "notes_on_the_results": {"notes": ["The slab, or the cell that it's set against, may not have kept the crystal's state of spins and orbitals, since the slab has under a quarter of that cell's gap. More than 3.5 Å below the face, neighbouring atoms move 0.6 Å against each other as the slab relaxes, so it may no longer be a piece of this crystal. So its figures are unreliable, and none is given as a value.", "The remaining notes are on the crystal's structure and ground state.", "The magnetic order is undecided, since the lowest states are too close to rank with confidence.", "The gap depends on the order: in r²SCAN+U and on the same k-points, another state, with opposed spins and no net moment, has a gap that is 0.13 eV wider."], "on_the_method": {"known_error": "None applies, since it gives no value."}}, "run_times": {"this_property": ["The learned potential PET-OMat, first guess at the structure, which DFT may not use (78 atoms): 46 s on 4 vCPUs (AMD EPYC).", "The learned potential PET-OMat, screening and relaxations of candidate slabs, 8 runs: from 10 s (at most 96 atoms) to 18 min (at most 200 atoms, 10 faces) on 16 vCPUs, summing to 36 min.", "r²SCAN+U single point, 13 runs (spin-polarised): from 29 s (78 atoms, 12 k-points) to 29 min (234 atoms, 6 k-points, cell with vacuum) on 16 vCPUs, summing to 1.9 h.", "r²SCAN+U single point, 9 runs (spin-polarised): from 9.3 min (78 atoms, 252 k-points) to 58 min (234 atoms, 30 k-points, cell with vacuum) on 32 vCPUs, summing to 4.1 h.", "r²SCAN+U relaxation in a fixed cell, 6 runs (spin-polarised, cell with vacuum): from 4.0 min (156 atoms, 4 k-points, 11 steps) to 31 min (234 atoms, 6 k-points, 15 steps) on 16 vCPUs, summing to 79 min.", "r²SCAN+U relaxation in a fixed cell (234 atoms, 16 k-points, spin-polarised, cell with vacuum, 23 steps): 41 min on 32 vCPUs (AMD EPYC).", "r²SCAN+U single point with band energies (234 atoms, 36 k-points, bands at 14 k-points, spin-polarised, cell with vacuum): 59 min on 32 vCPUs (Intel Xeon).", "r²SCAN+U single point with band energies, 3 runs (spin-polarised): from 21 s (78 atoms, 6 k-points, bands at 1 k-point) to 13 min (234 atoms, 9 k-points, bands at 14 k-points, cell with vacuum) on 16 vCPUs (AMD EPYC), summing to 14 min.", "HSE06 single point with band energies (78 atoms, 6 k-points, bands at 1 k-point, spin-polarised): 1.8 min on 32 vCPUs (Intel Xeon).", "HSE06 single point (156 atoms, 4 k-points, spin-polarised, cell with vacuum): 13 min on 16 vCPUs (AMD EPYC).", "Together these used 254 vCPU-hours.", "These runs were for 5 cuts of its faces together."]}}